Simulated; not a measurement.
{"fragment": "cyclo[C(CH(CH3)2)CH2CH2CH(CH3)CH2CH2]", "formula": "C10H19", "face": "Ru(10-15)", "about": "Part of a network of reactions for the thermal atomic layer deposition of Ru on itself. The slab was cut from the crystal at rev-vdW-DF2's lattice (a = 2.711, c = 4.276 Å), and is 7.2 Å thick, with its lowest 50% of atoms held. It has narrow (0001) terraces, between steps of both close-packed sorts. In rev-vdW-DF2's tests of this slab with Cl, CO and an adatom, a finer k-mesh than the energies' moved an energy of adsorption by up to 0.01 eV (0.6%), a wider cell (where the site was the same) by 0.01 eV (0.6%), and more held layers by 0.13 eV (7.0%), where the percentages are of those energies' mean size.", "method": "Plane-wave PAW DFT. rev-vdW-DF2 made the structures and vibrations, from starts that learned potentials proposed, and r²SCAN+rVV10, optB88-vdW and RPBE are single points on those structures. optB88-vdW is close kin to rev-vdW-DF2, so their agreement shows little, and RPBE has no dispersion, so it binds large fragments too weakly. A star marks what is adsorbed. Each fragment is alone in its cell on a clean face, where a film that grows is crowded and rough. Energies are electronic, with no zero-point energy unless they say so. The slab is Ru100, with its lowest 50 atoms held, in a cell of 1.69 nm² by 25 Å, with a dipole correction. Its k-mesh is 2×2 shifted for structures and 2×2 shifted for energies, which are extrapolated from a Gaussian smearing of 0.2 eV. Each energy had a search for lower electronic states. rev-vdW-DF2's also tested for a magnet, and the other methods have spin only where it found one. Free molecules and solids were relaxed in rev-vdW-DF2 too, in cells and meshes of their own, and each method has one cutoff for them and the slab. Atoms count as bonded within 1.22 times the sum of their covalent radii plus 0.1 Å, and hollows of different stacking aren't told apart. Wavenumbers are with the slab held still, so by the reduced mass the stretch of a bond to one of its atoms is too low, by up to about half where that atom is much the lighter.", "search": "The learned potential PET-MAD relaxed 112 starts, which were made by docking it at random sites. It then tried 96 changes to the lowest. Another learned potential relaxed 144 more starts. DFT relaxed 4 of the proposed structures.", "known_errors": ["Against 9 binding energies of H, O and small molecules on Ru, Rh and Ir, derived from measurements, the mean absolute error was 0.33 eV (29% of the mean size) in rev-vdW-DF2, 0.49 (43%) in r²SCAN+rVV10, 0.33 (29%) in optB88-vdW and 0.29 (25%) in RPBE. In rev-vdW-DF2, all of them were too strong. RPBE's error is mostly that of NH₃ and two alkanes, which it binds too weakly or not at all. In rev-vdW-DF2, 7 differences between them of over 0.2 eV (0.61 on average) were 25% off, and 100% had the right sign. So rev-vdW-DF2 missed our pass mark (0.2 eV and 25%, with differences under 50% off and 85% right in sign). Trends between faces are barely tested. No measured case had a halogen, a precursor or a large ligand, or was on Mo or a compound.", "A random 75 early fragments were searched again, about three times as hard and from another seed. In rev-vdW-DF2 that found a state over 0.1 eV lower (3% of a mean formation energy) in 6 of them, by at most 0.8 eV. The larger ones among them had had about 50 to 65 starts on PET-MAD, where later ones have 112."], "first_starts_that_became_something_else_on_PET-MAD": {"cyclo[C(CH(CH3)2)CH2CH2CH(CH3)CH2CH]* + H*": 6, "cyclo[C(C(CH3)2)CH2CH2CH(CH3)CH2CH2]* + H*": 2}, "formation_energy_eV": {"reaction": "10 CH4(g) → cyclo[C(CH(CH3)2)CH2CH2CH(CH3)CH2CH2]* + 10.5 H2(g)", "rev-vdW-DF2": 5.38, "r²SCAN+rVV10": 5.94, "optB88-vdW": 5.35, "RPBE": 9.21, "range": "3.86 eV, 60% of their mean size (0.59 eV without RPBE)", "signs": "agree"}, "in_rev-vdW-DF2": {"bonded": "C to 1 Ru (×2); H to 1 Ru", "bonds_to_the_slab_Å": {"C13–Ru(s)": [2.15], "C14–Ru(s)": [2.34], "H15–Ru(s)": [1.77]}, "own_bonds_Å": {"C1–C5": 1.53, "C5–C7": 1.53, "C7–C10": 1.52, "C10–C13": 1.52, "C13–C14": 1.5, "C14–H15": 1.27, "C14–C16": 1.53, "C14–C20": 1.53, "C13–C24": 1.52, "C5–C27": 1.53, "C24–C27": 1.52}, "bader_charge_e": -0.12, "bader_charges_e": {"C1": 0.02, "C5": 0.06, "C7": 0.04, "C10": 0.04, "C13": -0.13, "C14": -0.04, "C16": 0.03, "C20": 0.03, "C24": 0.04, "C27": 0.03}, "work_function_eV": {"clean": 4.87, "with_it": 4.21}, "d_band_centre_of_the_bonded_atoms_when_clean_eV": -1.33, "largest_move_of_a_slab_atom_Å": 0.1, "wavenumbers_cm-1": "37 52 56 93 109 139 140 156 201 222 241 245 281 284 331 381 384 402 405 452 455 554 625 693 738 763 817 850 873 906 908 925 937 963 983 1012 1032 1045 1055 1065 1086 1095 1126 1143 1169 1199 1203 1239 1255 1277 1288 1307 1320 1330 1344 1348 1358 1360 1367 1381 1385 1396 1408 1420 1428 1438 1446 1450 1663 2660 2667 2766 2778 2820 2854 2857 2902 2908 2939 2950 2951 2967 2971 2995 2999 3001 3005", "poses_and_their_eV_above_it_on_the_structures_mesh": [["C to 1 Ru (×2); H to 1 Ru", 0.0], ["H to 1 Ru (×3); C to 1 Ru (×2)", 0.02], ["H to 1 Ru (×4); C to 1 Ru (×4)", 0.07], ["C to 1 Ru (×2); H to 1 Ru (×2)", 0.1]], "structure_Å": "C1 0.00 0.00 4.34; H2 -0.85 -0.46 4.86; H3 0.06 1.05 4.67; H4 0.91 -0.51 4.67; C5 -0.14 -0.08 2.81; H6 0.75 0.41 2.37; C7 -0.17 -1.52 2.31; H8 0.67 -2.11 2.72; H9 0.02 -1.50 1.20; C10 -1.49 -2.25 2.56; H11 -1.62 -2.42 3.65; H12 -1.42 -3.26 2.11; C13 -2.70 -1.48 2.03; C14 -4.02 -2.21 2.00; H15 -4.42 -2.41 0.82; C16 -4.04 -3.65 2.51; H17 -5.01 -4.11 2.30; H18 -3.86 -3.67 3.59; H19 -3.28 -4.29 2.02; C20 -5.24 -1.45 2.52; H21 -5.37 -0.46 2.04; H22 -6.16 -2.02 2.31; H23 -5.16 -1.30 3.61; C24 -2.69 -0.05 2.55; H25 -2.91 -0.06 3.64; H26 -3.51 0.56 2.10; C27 -1.37 0.67 2.30; H28 -1.25 0.81 1.20; H29 -1.41 1.69 2.71; Ru(s) -3.07 -1.69 -0.08"}, "run_times": ["a search for a fragment's poses with the learned potential PET-MAD (129 atoms): 1,308 s on 16 vCPUs (Intel Xeon).", "relaxations with a learned potential, and not DFT (129 atoms): 33 s on one shared H100.", "rev-vdW-DF2 relaxation of a slab, 5 runs (100 to 129 atoms): 60 to 452 s each on 16 vCPUs (AMD EPYC, Intel Xeon).", "rev-vdW-DF2 single point on a slab, with a search for lower electronic states, 3 runs (100 to 129 atoms): 44 to 898 s each on 16 vCPUs (AMD EPYC, Intel Xeon).", "r²SCAN+rVV10 single point on a slab, with a search for lower electronic states, 2 runs (100 to 129 atoms): 226 to 438 s each on 16 vCPUs (AMD EPYC, Intel Xeon).", "optB88-vdW single point on a slab, with a search for lower electronic states, 2 runs (100 to 129 atoms): 54 to 73 s each on 16 vCPUs (AMD EPYC).", "RPBE single point on a slab, with a search for lower electronic states, 2 runs (100 to 129 atoms): 59 to 96 s each on 16 vCPUs (Intel Xeon).", "rev-vdW-DF2 force constants of an adsorbate by finite differences in the DFT code, 5 runs (129 atoms): 1,339 to 2,089 s each on 16 vCPUs (AMD EPYC, Intel Xeon)."]}